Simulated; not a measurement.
{"material": "amorphous Hf₆₄Al₂₉Zr₇ oxide", "family": "amorphous high-κ oxides", "design": {"base": "Hf", "second": "Al", "second_percent": 29, "third": "Zr", "third_percent": 7, "fourth": null, "fourth_percent": 0, "nitrogen": 0}, "nominal_atomic_percent": {"Al": 10.16, "Hf": 22.42, "O": 64.97, "Zr": 2.45}, "method": "One cell of this glass, which learned potentials quenched from the melt and DFT then relaxed. One cell's values scatter about the glass's. Springs kept the hot anions from pairing. So fast a quench leaves more disorder than a real glass has, and the composition may really crystallise or unmix. VASP then calculated the cells in r²SCAN+rVV10 at one k-point, without spin. A cell counts as relaxed if no force is over 0.15 eV/Å. A learned potential proposes how the ions follow a strain or a field, and directions in which it slides are pinned. That can leave one cell's modulus a fifth too high. The moduli are Voigt's averages, an upper bound. Neighbours are counted within 1.32 times the cation's usual distance to its three nearest anions, and their means are over the cations. The mean bond length averages each kind of bond's median. The formation energy is from the elements' crystals and molecules, whose runs had their own cutoff and k-meshes, with no correction. The electrons' responses are plain r²SCAN's. The spectrum is of independent electrons on a finer mesh, with the empty bands raised by HSE06's shift. Tauc's line is fitted where α is 30,000 to 200,000 per cm, and no gap is given where it ends well below the cells' lowest transitions. The index is at 633 nm, from ε∞ in a finite field, with that spectrum's dispersion.", "check_against_measurements": {"summary": "Against measurements on dense films and bulk glasses of oxides and oxynitrides, this method's mean error, and its root-mean-square error in a change, were: density 1% low and 5% (45 cases); Young's modulus 18% low and 21% (29 cases); index 1% high and 3% (34 cases); dielectric constant κ 3% low and 37% (76 cases); Tauc gap 13% low and 23% (31 cases, and 1 with no value). Over amorphous materials of all sorts, they were 1% high and 2% for 50 bond lengths, and 1% high and 13% for 53 coordination numbers. No formation energy or thermal conductivity was compared.", "properties": {"density": {"bar": "met", "least_change_taken_as_resolved": "12%"}, "Young's modulus": {"bar": "missed, with an error in a change of 21% (23% among films), against a bar of 11% and 64% for predicting no change", "least_change_taken_as_resolved": "26%"}, "refractive index": {"bar": "missed, with an error in a change of 4.1% among films, against a bar of 3.5% and 19% for predicting no change", "least_change_taken_as_resolved": "7%"}, "dielectric constant κ": {"bar": "missed, with an error in a change of 37% (45% among films), against a bar of 15% and 90% for predicting no change", "least_change_taken_as_resolved": "57%"}, "Tauc gap": {"bar": "missed, with an error in a change of 23%, against a bar of 9% and 39% for predicting no change", "least_change_taken_as_resolved": "26%"}, "mean bond length": {"bar": "missed, with an error in a change of 2.7% among films, against a bar of 2% and 22% for predicting no change", "least_change_taken_as_resolved": "4%"}, "mean coordination number": {"bar": "missed, with an error in a change of 13% (15% among films), against a bar of 10% and 69% for predicting no change", "least_change_taken_as_resolved": "17%"}}}, "atoms_in_the_cell": {"Al": 10, "Hf": 22, "O": 63, "Zr": 2}, "density_g_per_cm3": 7.52, "youngs_modulus_gpa": 134.608, "mean_coordination": 5.676, "mean_bond_length_angstrom": 2.03, "formation_energy_ev_per_atom": -3.574, "bulk_modulus_gpa": 114.784, "shear_modulus_gpa": 51.592, "failures": [], "structure_from_the_learned_potential": {"cubic_cell_side_angstrom": 10.607, "positions_angstrom": {"Al": [[5.71, 3.575, 9.32], [1.891, 9.192, 3.462], [7.597, 1.494, 3.058], [8.95, 3.69, 4.886], [2.724, 7.087, 1.568], [9.577, 8.413, 2.658], [2.888, 5.725, 9.092], [2.655, 10.097, 0.606], [9.812, 0.255, 4.135], [9.255, 9.561, 6.985]], "Hf": [[6.638, 9.633, 4.654], [1.5, 2.918, 4.075], [0.779, 6.144, 4.323], [7.418, 8.534, 0.596], [3.716, 7.767, 5.921], [6.822, 7.849, 7.666], [6.749, 0.929, 10.5], [1.211, 0.437, 6.309], [9.678, 2.637, 1.688], [4.382, 10.486, 7.95], [8.582, 4.1, 9.745], [10.548, 6.311, 0.342], [1.034, 3.349, 8.894], [4.295, 4.677, 3.578], [7.538, 6.637, 3.646], [10.161, 0.451, 9.447], [3.56, 2.515, 1.019], [1.854, 8.678, 8.738], [3.728, 3.152, 6.891], [6.36, 4.716, 5.957], [9.343, 5.943, 7.254], [5.229, 5.836, 0.617]], "O": [[2.764, 7.098, 7.847], [8.068, 0.614, 4.676], [2.596, 2.008, 5.647], [5.005, 8.575, 7.263], [1.068, 7.736, 10.189], [2.319, 0.043, 4.292], [2.139, 7.764, 4.517], [6.561, 7.741, 9.627], [7.378, 2.527, 8.992], [3.492, 6.768, 10.604], [6.743, 4.715, 10.267], [3.479, 0.656, 1.555], [4.571, 5.989, 5.718], [3.582, 1.648, 8.094], [4.368, 4.788, 9.51], [9.794, 4.061, 8.009], [4.707, 4.176, 1.615], [0.115, 1.62, 4.883], [1.293, 5.199, 9.84], [4.862, 3.388, 5.156], [10.587, 4.226, 4.518], [2.392, 4.339, 7.733], [2.677, 9.687, 6.889], [9.21, 6.035, 9.389], [5.964, 0.783, 3.377], [3.419, 9.671, 9.61], [9.356, 7.903, 1.02], [7.724, 3.048, 6.014], [7.58, 2.094, 1.263], [8.367, 5.35, 5.349], [0.951, 2.648, 2.226], [0.176, 9.495, 3.184], [0.311, 6.421, 6.217], [9.262, 0.803, 2.52], [9.944, 2.399, 10.184], [4.62, 9.288, 4.605], [0.807, 1.573, 7.924], [2.158, 2.684, 10.335], [7.867, 8.821, 3.086], [8.443, 3.088, 3.351], [5.123, 2.22, 10.363], [6.74, 6.855, 1.681], [9.458, 4.558, 0.938], [2.56, 8.821, 1.862], [6.787, 7.609, 5.163], [3.45, 2.678, 3.192], [9.585, 6.88, 3.556], [7.427, 9.666, 6.555], [5.606, 3.536, 7.536], [1.168, 6.39, 2.091], [5.317, 0.756, 6.104], [6.302, 5.072, 3.869], [6.146, 9.973, 0.902], [8.967, 0.618, 7.686], [2.374, 4.817, 4.293], [4.084, 6.427, 2.481], [0.234, 9.633, 8.003], [8.483, 10.255, 10.272], [8.871, 7.914, 7.51], [1.089, 10.418, 10.47], [7.116, 5.879, 7.478], [10.267, 9.866, 5.588], [6.208, 0.248, 8.598]], "Zr": [[7.23, 1.345, 7.07], [4.181, 0.94, 4.308]]}}, "structure_relaxed_by_dft": {"cubic_cell_side_angstrom": 10.596, "positions_angstrom": {"Al": [[5.694, 3.564, 9.308], [1.889, 9.187, 3.465], [7.586, 1.498, 3.053], [8.94, 3.699, 4.875], [2.729, 7.078, 1.576], [9.562, 8.404, 2.656], [2.871, 5.725, 9.087], [2.684, 10.083, 0.608], [9.795, 0.25, 4.136], [9.245, 9.545, 6.989]], "Hf": [[6.611, 9.629, 4.668], [1.505, 2.911, 4.066], [0.781, 6.137, 4.312], [7.41, 8.525, 0.588], [3.7, 7.748, 5.928], [6.811, 7.831, 7.652], [6.744, 0.927, 10.48], [1.209, 0.444, 6.301], [9.669, 2.635, 1.69], [4.388, 10.477, 7.928], [8.556, 4.092, 9.751], [10.529, 6.298, 0.353], [1.024, 3.351, 8.886], [4.296, 4.66, 3.558], [7.525, 6.638, 3.646], [10.161, 0.447, 9.432], [3.547, 2.511, 1.021], [1.862, 8.696, 8.739], [3.717, 3.188, 6.872], [6.352, 4.711, 5.952], [9.325, 5.934, 7.252], [5.229, 5.846, 0.6]], "O": [[2.765, 7.1, 7.842], [8.049, 0.622, 4.688], [2.59, 2.02, 5.64], [5.009, 8.574, 7.232], [1.045, 7.706, 10.14], [2.301, 0.058, 4.29], [2.137, 7.757, 4.516], [6.533, 7.716, 9.619], [7.364, 2.524, 8.982], [3.476, 6.762, 10.591], [6.72, 4.702, 10.263], [3.488, 0.653, 1.579], [4.555, 5.962, 5.75], [3.594, 1.66, 8.05], [4.362, 4.792, 9.483], [9.78, 4.06, 8.004], [4.694, 4.172, 1.593], [0.116, 1.617, 4.873], [1.296, 5.176, 9.862], [4.858, 3.368, 5.141], [10.578, 4.221, 4.513], [2.368, 4.353, 7.724], [2.676, 9.68, 6.888], [9.196, 6.022, 9.393], [5.96, 0.79, 3.362], [3.457, 9.665, 9.606], [9.347, 7.9, 1.017], [7.73, 3.056, 6.011], [7.582, 2.096, 1.253], [8.353, 5.358, 5.333], [0.96, 2.641, 2.211], [0.172, 9.482, 3.187], [0.299, 6.422, 6.206], [9.248, 0.801, 2.523], [9.937, 2.393, 10.178], [4.596, 9.277, 4.59], [0.813, 1.572, 7.921], [2.162, 2.651, 10.304], [7.856, 8.812, 3.099], [8.426, 3.093, 3.348], [5.11, 2.205, 10.35], [6.738, 6.848, 1.681], [9.439, 4.553, 0.955], [2.55, 8.81, 1.861], [6.763, 7.603, 5.177], [3.446, 2.68, 3.182], [9.575, 6.866, 3.545], [7.428, 9.647, 6.556], [5.603, 3.53, 7.525], [1.173, 6.382, 2.096], [5.345, 0.718, 6.075], [6.283, 5.079, 3.876], [6.138, 9.962, 0.9], [8.959, 0.613, 7.692], [2.376, 4.811, 4.286], [4.092, 6.421, 2.481], [0.234, 9.622, 7.99], [8.475, 10.238, 10.25], [8.859, 7.905, 7.531], [1.124, 10.379, 10.425], [7.125, 5.862, 7.477], [10.251, 9.861, 5.589], [6.21, 0.247, 8.583]], "Zr": [[7.229, 1.343, 7.044], [4.176, 0.942, 4.29]]}}, "run_times": ["melt and quench on the learned potential PET-MAD-S 1.6 (with VASP's single points, to correct its pressure), 6 runs (97 to 100 atoms): 6,585 to 10,537 s each on 4 vCPUs (AMD EPYC).", "r²SCAN+rVV10 relaxation in VASP, 6 runs (97 to 100 atoms): 393 to 998 s each on 16 vCPUs (AMD EPYC, Intel Xeon).", "r²SCAN response to a field in VASP, 4 runs (97 to 100 atoms): 861 to 1,939 s each on 16 vCPUs (AMD EPYC, Intel Xeon).", "r²SCAN+rVV10 force constants in VASP, 4 runs (97 to 100 atoms): 506 to 724 s each on 16 vCPUs (AMD EPYC, Intel Xeon).", "r²SCAN+rVV10 elastic constants in VASP, 5 runs (97 to 100 atoms): 1,069 to 1,395 s each on 16 vCPUs (AMD EPYC, Intel Xeon).", "HSE06 levels in VASP, 4 runs (97 to 100 atoms): 140 to 329 s each on 16 vCPUs (AMD EPYC, Intel Xeon).", "r²SCAN optical spectrum in VASP, 4 runs (97 to 100 atoms): 426 to 978 s each on 16 vCPUs (AMD EPYC, Intel Xeon).", "r²SCAN+rVV10 elastic constants in VASP, with no result: 1,427 s on 16 vCPUs (AMD EPYC)."]}